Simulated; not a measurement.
{"reaction": "B(iPr)Cl2 → BHCl2 + propene", "what": "β-Hydride elimination from iPr in dichloro(isopropyl)borane, in the gas", "ligands": {"iPr": "isopropyl"}, "about": "Each species is calculated as one uncharged molecule in vacuum, in its lowest form found, whatever its form in a real solid, liquid or vapour. Molecules are chosen to fill series, and some have never been made.", "series": ["β-Hydride elimination from iPr in M(iPr)Cl2, in the gas", "β-Hydride elimination from X in BCl2X, in the gas", "β-Hydride elimination from iPr in B(iPr)Z2, in the gas"], "method": {"program": "The DFT code, in Gaussian basis sets, with all electrons and scalar relativity (X2C).", "structures": "Shapes, conformers and spins were searched with the learned potential OrbMol-v2. The lowest few of each spin were then relaxed in PBE0-D3(BJ), which also gave the harmonic vibrations. That used x2c-TZVPPall on C and H, and the energies' basis on other atoms.", "energies": "Single points on those structures, each with a search for lower electronic states, in x2c-TZVPPall (quadruple zeta from K on) with added diffuse functions, and with no counterpoise correction. Open shells are unrestricted, and so is a singlet where that lowers it. Each species has the spin that is lowest in ωB97M-V, which is the main method. ωB97M(2) is a double hybrid.", "CCSD(T)": "On restricted Hartree–Fock orbitals, in x2c-TZVPPall, plus MP2's change on going to x2c-QZVPPall with added diffuse functions. Hf to Hg instead have cc-pwCVTZ-PP and cc-pwCVQZ-PP, with core potentials. The valence is correlated, with any shells just under it, and the rest is frozen. It isn't extrapolated to a complete basis.", "thermal_terms": "An ideal gas at 1 bar, of rigid rotors with PBE0-D3(BJ)'s unscaled harmonic vibrations. The entropy of modes under about 100 cm⁻¹ is damped by Grimme's formula. Only one conformer counts, so entropies and free energies of floppy molecules are rough. All the methods share these terms, and the spin–orbit shift.", "charges_and_bond_orders": "Intrinsic charges and spin populations come from the DFT code's own form of intrinsic atomic orbitals, and bond orders are Wiberg–Mayer indices in similar orbitals.", "spin_orbit_coupling": "Only degenerate radicals' first-order lowering is counted, from their PBE0 orbitals, or for a free atom from the DFT code's built-in PBE atom."}, "check_against_measurements": "This kind of step is unchecked, as the check had no such case. On 16 measured enthalpies of reductive elimination (of H2, CH4, SiH4 or a halogen, mostly from groups 13 and 14), ωB97M-V is off by a mean of 11 kJ/mol (3.7%), and passes the marks that were set beforehand.", "check_of_the_search": "Of 139 random reactions that were searched again, with 2.5 times the effort and other random starts, 0 of 263 species and 2 of 32 saddles came out over 4 kJ/mol lower. The largest fall in a barrier was 41 kJ/mol (13%). The reaction enthalpies moved by a mean of 0.1 kJ/mol (0.04%). That leaves out 1 whose repeat hadn't ended.", "products_less_reactants": {"enthalpy_at_298_K_kJ_per_mol": {"ωB97M-V": 130.2, "PBE0-D3(BJ)": 140.7, "r²SCAN-D4": 132.6, "ωB97M(2)": 131.5, "CCSD(T)": 126.2}, "agreement": "The 5 values agree on its sign. They span 14 kJ/mol, or 11% of ωB97M-V's.", "its_parts_kJ_per_mol": {"ωB97M-V electronic energy": 143.8, "spin–orbit shift": 0.0, "PBE0-D3(BJ) zero-point energy": -15.4, "heating to 298 K": 1.9}, "PBE0-D3(BJ)_entropy_at_298_K_J_per_mol_K": 160, "ωB97M-V_Gibbs_energy_at_1_bar_kJ_per_mol": {"298 K": 82, "500 K": 49, "700 K": 16}, "D3(BJ)_dispersion's_part_of_PBE0's_value_kJ_per_mol": 12.5}, "barrier": {"path": "One step, in the reactant's spin, in which a hydrogen moves from the ligand's β carbon to the centre, through a four-membered ring. No other mechanism was searched, and one may be faster.", "search": "It's the lowest found in 16 tries with the learned potential OrbMol-v2, refined in PBE0-D3(BJ). Only the potential's own saddle, which lies close by, was followed downhill to both sides.", "check_against_measurements": "A check on 9 measured activation energies (of β-hydride elimination from alkyls of B, Al and Ga, and of the decay of SiH4, Si2H6 and GeH4) missed its marks, as only 5 gave a saddle in PBE0. With ωB97M-V added for such saddles, 9 of the same cases give one, and ωB97M-V is off by a mean of 10 kJ/mol (6.3%), and most on Si2H6, whose saddle lies under its products. Its changes between like molecules are 83% off, and too few are clear for a verdict.", "from_the_separate_reactants_to_the_saddle_without_tunnelling": {"enthalpy_at_298_K_kJ_per_mol": {"ωB97M-V": 168.9, "PBE0-D3(BJ)": 162.0, "r²SCAN-D4": 162.8, "ωB97M(2)": 174.8, "CCSD(T)": 176.4}, "agreement": "The 5 values agree on its sign. They span 14 kJ/mol, or 9% of ωB97M-V's.", "its_parts_kJ_per_mol": {"ωB97M-V electronic energy": 177.4, "spin–orbit shift": 0.0, "PBE0-D3(BJ) zero-point energy": -6.4, "heating to 298 K": -2.1}, "PBE0-D3(BJ)_entropy_at_298_K_J_per_mol_K": -16, "ωB97M-V_Gibbs_energy_at_1_bar_kJ_per_mol": {"298 K": 174, "500 K": 177, "700 K": 180}, "D3(BJ)_dispersion's_part_of_PBE0's_value_kJ_per_mol": -1.1}, "saddle_in_PBE0-D3(BJ)": {"imaginary_wavenumber_cm⁻¹": 490, "breaking": [{"bond": "C–H", "length_Å": 1.727, "order": 0.16}, {"bond": "B–C", "length_Å": 1.791, "order": 0.58}], "forming": [{"bond": "B–H", "length_Å": 1.234, "order": 0.71}], "moving_hydrogen's_intrinsic_charge_e": 0.13, "centre's_intrinsic_charge_e": -0.04, "atoms_Å": "B 0.000 0.000 0.000; C 0.327 -0.744 2.671; C -0.634 -0.692 1.525; C -0.652 -1.635 0.504; H 1.195 -1.361 2.444; H 0.684 0.252 2.933; H -0.179 -1.164 3.544; H -1.551 -0.139 1.689; H 0.113 -2.402 0.453; H 0.041 -0.865 -0.878; H -1.547 -1.812 -0.079; Cl -1.190 1.252 -0.574; Cl 1.722 0.508 0.248"}}, "rates": {"method": "Transition-state theory for this one path, with no tunnelling or recrossing. It's capped where the step or its reverse would outrun the collisions of hard spheres 5 Å across. It's the forward rate alone, in the high-pressure limit, so a small molecule at a reactor's pressure can be far slower, and a surface far faster. The rates aren't checked against measurements, and an error of 10 kJ/mol changes one 8-fold at 300 °C. The methods share their entropies, whose error can be tenfold too, and isn't in the spread.", "200 °C": {"log10_of_the_rate_per_s": {"ωB97M-V": -6.5, "PBE0-D3(BJ)": -5.7, "r²SCAN-D4": -5.8, "ωB97M(2)": -7.1, "CCSD(T)": -7.3}, "spread_across_methods_in_powers_of_ten": 1.6, "in_ωB97M-V": {"set_by": "the saddle", "ΔH_kJ_per_mol": 168, "log10_of_the_prefactor_of_exp(−ΔH/RT)_per_s": 12.1}}, "300 °C": {"log10_of_the_rate_per_s": {"ωB97M-V": -3.1, "PBE0-D3(BJ)": -2.5, "r²SCAN-D4": -2.6, "ωB97M(2)": -3.7, "CCSD(T)": -3.8}, "spread_across_methods_in_powers_of_ten": 1.3, "in_ωB97M-V": {"set_by": "the saddle", "ΔH_kJ_per_mol": 168, "log10_of_the_prefactor_of_exp(−ΔH/RT)_per_s": 12.1}}, "400 °C": {"log10_of_the_rate_per_s": {"ωB97M-V": -0.8, "PBE0-D3(BJ)": -0.3, "r²SCAN-D4": -0.3, "ωB97M(2)": -1.2, "CCSD(T)": -1.4}, "spread_across_methods_in_powers_of_ten": 1.1, "in_ωB97M-V": {"set_by": "the saddle", "ΔH_kJ_per_mol": 167, "log10_of_the_prefactor_of_exp(−ΔH/RT)_per_s": 12.2}}}, "species": [{"species": "B(iPr)Cl2", "name": "dichloro(isopropyl)borane", "formula": "C3H7BCl2", "spin": "singlet", "starts_relaxed": {"by the learned potential": 24, "by DFT, until clearly higher": 2}, "in_PBE0-D3(BJ)": {"bonds_to_the_centre": [{"ligand": "iPr", "count": 1, "distances_Å": {"B–C": 1.562}, "bond_order": 0.98, "relaxed_force_constant_N_per_m": 370, "ligand's_intrinsic_charge_e": -0.09}, {"ligand": "Cl", "count": 2, "distances_Å": {"B–Cl": 1.753}, "bond_order": 1.21, "relaxed_force_constant_N_per_m": 333, "ligand's_intrinsic_charge_e": -0.07}], "angles_degrees": {"C–B–Cl": [120, 122], "Cl–B–Cl": [117]}, "centre's_charge_e": {"intrinsic": 0.23, "Bader": 2.01}, "dipole_moment_D": 1.52, "highest_filled_level_eV": -8.62, "orbital_gap_eV": 7.35, "zero_point_energy_kJ_per_mol": 263.8, "entropy_at_298_K_J_per_mol_K": 372, "strongest_harmonic_infrared_bands_[cm⁻¹,km/mol]": [[916, 238], [1004, 129], [1105, 60], [3043, 54], [3126, 40]], "atoms_Å": "B 0.000 0.000 0.000; C -0.166 -1.197 2.184; C -0.776 -1.113 0.774; C -0.775 -2.480 0.101; H 0.877 -1.520 2.138; H -0.203 -0.240 2.706; H -0.713 -1.930 2.782; H -1.810 -0.768 0.888; H 0.242 -2.864 -0.004; H -1.218 -2.444 -0.895; H -1.343 -3.198 0.696; Cl -0.449 1.685 0.179; Cl 1.390 -0.362 -1.001"}}, {"species": "BHCl2", "name": "dichloroborane", "formula": "HBCl2", "spin": "singlet", "starts_relaxed": {"by the learned potential": 16, "by DFT, until clearly higher": 3}, "in_PBE0-D3(BJ)": {"bonds_to_the_centre": [{"ligand": "H", "count": 1, "distances_Å": {"B–H": 1.186}, "bond_order": 0.95, "relaxed_force_constant_N_per_m": 395, "ligand's_intrinsic_charge_e": 0.03}, {"ligand": "Cl", "count": 2, "distances_Å": {"B–Cl": 1.734}, "bond_order": 1.27, "relaxed_force_constant_N_per_m": 369, "ligand's_intrinsic_charge_e": -0.05}], "angles_degrees": {"Cl–B–Cl": [121], "Cl–B–H": [120]}, "centre's_charge_e": {"intrinsic": 0.07, "Bader": 2.01}, "dipole_moment_D": 0.47, "highest_filled_level_eV": -9.27, "orbital_gap_eV": 7.47, "zero_point_energy_kJ_per_mol": 39.0, "entropy_at_298_K_J_per_mol_K": 268, "strongest_harmonic_infrared_bands_[cm⁻¹,km/mol]": [[745, 27], [783, 9], [911, 177], [1095, 256], [2697, 69]], "atoms_Å": "B 0.000 0.000 0.000; H -0.209 -0.085 -1.164; Cl 1.224 1.085 0.574; Cl -0.923 -0.961 1.110"}}, {"species": "propene", "name": "propene", "formula": "C3H6", "smiles": "C=CC", "spin": "singlet"}], "run_times": ["search over shapes, conformers and spins, with the learned potential OrbMol-v2, 3 runs (4 to 13 atoms): 18 to 45 s each on 4 vCPUs (AMD EPYC).", "PBE0-D3(BJ) relaxations and vibrations, in the DFT code, 3 runs (4 to 13 atoms): 12 to 112 s each on 4 vCPUs (AMD EPYC).", "single points in four functionals, with PBE0's charges and bond orders, in the DFT code, 4 runs (4 to 13 atoms): 21 to 72 s each on 4 vCPUs (AMD EPYC).", "CCSD(T) in a triple-zeta basis, and MP2 in a quadruple-zeta one, in the DFT code, 2 runs (13 atoms): 39 to 65 s each on 16 vCPUs (AMD EPYC).", "CCSD(T) in a triple-zeta basis, and MP2 in a quadruple-zeta one, in the DFT code (4 atoms): 15 s on 4 vCPUs (AMD EPYC).", "CCSD(T) in a triple-zeta basis, and MP2 in a quadruple-zeta one, in the DFT code (9 atoms): 7 s on 8 vCPUs (AMD EPYC).", "search for the saddle point, with the learned potential OrbMol-v2 (13 atoms): 140 s on 4 vCPUs (AMD EPYC).", "PBE0-D3(BJ) saddle search and vibrations, in the DFT code (13 atoms): 82 s on 4 vCPUs (AMD EPYC)."]}